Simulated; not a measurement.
{"material": "GaAs/Zn₀.₈₇₅Mg₀.₁₂₅Se on GaAs(110)", "family": "junctions between semiconductors of different families", "design": {"substrate": "GaAs", "face": "110", "first": "GaAs", "second": "Zn0.875Mg0.125Se"}, "junction": "GaAs/Zn₀.₈₇₅Mg₀.₁₂₅Se on GaAs(110)", "substrate": "GaAs", "face": "110", "method": "VASP. Each layer is strained to the substrate's lattice and relaxed in r²SCAN+rVV10. Its band edges are HSE06's, plus the shift that spin–orbit coupling gives the valence edge in r²SCAN. A superlattice of the two, relaxed in r²SCAN, lines them up. An alloy's conduction edge is the centre of its lowest unfolded valley. Its valence edge comes from the centre of its cell's three top levels, split again by the standard three-band formula, with its parents' calculated splitting under this strain and the cell's own strength of spin–orbit coupling.", "check_against_measurements": {"summary": "Against 14 measured junctions between families, the barrier for holes missed by 0.38 eV on average and by up to 0.75. Ten have germanium or its tin alloy as one side, six of them from one laboratory, and all ten steps came out too large in size. Only two join a III–V to a II–VI, and both came out about 0.2 eV too small. The other two, with silicon and copper chloride, came out 0.6 eV too small, and silicon-rich layers were left out of these rules after that was seen. Ten were measured on (001), where the offset depends on the interface's make-up, and all were calculated on (110). Barriers for electrons missed by 0.34 on average, their changes were no better than predicting none, and the gaps weren't scored.", "properties": {"barrier for holes": {"bar": "missed, with values 0.38 eV off on average against a bar of 0.34, though its error in a change is 0.17 where predicting no change has 0.49", "least_change_taken_as_resolved": "0.65 eV"}}, "failed": {"barrier for electrons": "an error in a change of 0.34 eV, against a bar of 0.17 and 0.33 for predicting no change"}}, "limits": "The atoms are at rest and the interfaces abrupt. Each layer is taken as coherent and uniform, whether or not it could be grown so. This method's gaps are mostly too small, by up to about 0.3 eV in cubic III–V compounds, 0.5 in cubic II–VI ones and 0.9 in ZnO, so it can close a narrow gap that is really open. Real interfaces between families mix and dope each other, which is left out. Against the centre of the top levels in cells of 256 atoms, in r²SCAN without spin–orbit coupling, an alloy's valence edge was mostly within 0.04 eV, but up to 0.12 too low in alloys of very unlike anions, whose highest, partly localised level lay up to 0.18 above it. The small cell also mixes the valleys, so the conduction edge can lie 0.3 eV above the cell's lowest level, and is then uncertain by about 0.1.", "definition": "A barrier is the step in energy that a carrier meets in passing from the first layer into the second, as the mean of the superlattice's two interfaces. For electrons it is the second layer's conduction edge less the first's, and for holes the first layer's valence edge less the second's.", "barriers_eV": {"HSE06": {"electrons": 0.075, "holes": 1.054}, "HSE06 with spin–orbit coupling": {"electrons": 0.075, "holes": 1.046}}, "alignment_as_calculated": "of type I, with both carriers in the first layer, though its smaller barrier is near enough to zero for the method's error to change the type", "first_layer": {"material": "GaAs", "cell": "four atoms", "unstrained_a_by_Vegards_law_A": 5.651, "mean_strain_in_plane_percent": 0.0, "strain_along_growth_axis_percent": -0.0, "mean_tensile_stress_in_plane_GPa": -0.0, "mean_bond_lengths_A": {"Ga–As": 2.447}, "band_gap_eV": {"HSE06": 1.412, "HSE06 with spin–orbit coupling": 1.304}, "HSE06_valleys_above_conduction_edge_eV": {"Γ": [-0.0], "L": [0.35, 0.35, 0.35, 0.35], "Δ": [0.62, 0.62, 0.62], "X": [0.65, 0.65, 0.65]}, "r2SCAN_splitting_of_top_two_valence_bands_eV": 0.0, "structure_before_relaxing": {"cell_A": [[3.996, 0.0, 0.0], [0.0, 5.651, 0.0], [0.0, 0.0, 3.996]], "symbols": ["Ga", "As", "Ga", "As"], "positions_A": [[0.0, 0.0, 0.999], [0.0, 1.413, 2.997], [1.998, 2.826, 2.997], [1.998, 4.238, 0.999]]}, "structure_after_relaxing": {"cell_A": [[3.996, 0.0, 0.0], [0.0, 5.651, 0.0], [0.0, 0.0, 3.996]], "symbols": ["Ga", "As", "Ga", "As"], "positions_A": [[0.0, 0.0, 0.999], [0.0, 1.413, 2.997], [1.998, 2.826, 2.997], [1.998, 4.238, 0.999]]}}, "second_layer": {"material": "Zn0.875Mg0.125Se", "cell": "one special quasirandom structure of 32 atoms", "unstrained_a_by_Vegards_law_A": 5.683, "mean_strain_in_plane_percent": -0.56, "strain_along_growth_axis_percent": 0.44, "mean_tensile_stress_in_plane_GPa": -0.7, "mean_bond_lengths_A": {"Mg–Se": 2.527, "Zn–Se": 2.445}, "band_gap_eV": {"HSE06": 2.541, "HSE06 with spin–orbit coupling": 2.425}, "HSE06_valleys_above_conduction_edge_eV": {"Γ": [0.0], "L": [1.27, 1.27, 1.19, 1.19], "X": [1.29, 1.3, 1.26], "Δ": [1.42, 1.42, 1.39]}, "splitting_of_top_two_valence_bands_from_its_parents_under_this_strain_eV": 0.039, "small_cells_own_highest_level_above_the_valence_edge_eV": -0.001, "structure_before_relaxing": {"cell_A": [[7.992, 0.0, 0.0], [0.0, 11.302, 0.0], [0.0, 0.0, 8.064]], "symbols": ["Zn", "Se", "Zn", "Se", "Zn", "Se", "Zn", "Se", "Zn", "Se", "Zn", "Se", "Zn", "Se", "Zn", "Se", "Zn", "Se", "Zn", "Se", "Mg", "Se", "Zn", "Se", "Zn", "Se", "Zn", "Se", "Zn", "Se", "Mg", "Se"], "positions_A": [[0.0, 0.0, 1.008], [0.0, 1.413, 3.024], [1.998, 2.826, 3.024], [1.998, 4.238, 1.008], [0.0, 0.0, 5.04], [0.0, 1.413, 7.056], [1.998, 2.826, 7.056], [1.998, 4.238, 5.04], [0.0, 5.651, 1.008], [0.0, 7.064, 3.024], [1.998, 8.476, 3.024], [1.998, 9.889, 1.008], [0.0, 5.651, 5.04], [0.0, 7.064, 7.056], [1.998, 8.476, 7.056], [1.998, 9.889, 5.04], [3.996, 0.0, 1.008], [3.996, 1.413, 3.024], [5.994, 2.826, 3.024], [5.994, 4.238, 1.008], [3.996, 0.0, 5.04], [3.996, 1.413, 7.056], [5.994, 2.826, 7.056], [5.994, 4.238, 5.04], [3.996, 5.651, 1.008], [3.996, 7.064, 3.024], [5.994, 8.476, 3.024], [5.994, 9.889, 1.008], [3.996, 5.651, 5.04], [3.996, 7.064, 7.056], [5.994, 8.476, 7.056], [5.994, 9.889, 5.04]]}, "structure_after_relaxing": {"cell_A": [[7.992, 0.0, 0.0], [0.0, 11.302, 0.0], [0.0, 0.0, 8.072]], "symbols": ["Zn", "Se", "Zn", "Se", "Zn", "Se", "Zn", "Se", "Zn", "Se", "Zn", "Se", "Zn", "Se", "Zn", "Se", "Zn", "Se", "Zn", "Se", "Mg", "Se", "Zn", "Se", "Zn", "Se", "Zn", "Se", "Zn", "Se", "Mg", "Se"], "positions_A": [[0.016, 0.02, 1.02], [0.006, 1.421, 3.031], [1.979, 2.848, 3.02], [1.989, 4.229, 1.016], [0.021, 0.012, 5.038], [0.001, 1.406, 7.063], [1.982, 2.843, 7.073], [1.995, 4.216, 5.04], [0.015, 5.64, 1.016], [0.001, 7.038, 3.019], [1.986, 8.462, 3.018], [1.998, 9.881, 1.008], [0.013, 5.637, 5.035], [0.048, 6.991, 7.067], [1.98, 8.46, 7.071], [1.955, 9.832, 5.045], [3.977, 0.03, 1.014], [3.992, 1.488, 2.963], [6.013, 2.855, 3.017], [6.003, 4.252, 1.008], [3.995, 0.032, 5.021], [3.997, 1.465, 7.113], [6.011, 2.85, 7.073], [5.995, 4.237, 5.045], [3.98, 5.637, 1.019], [3.997, 7.055, 3.026], [6.008, 8.465, 3.02], [5.99, 9.942, 1.073], [3.98, 5.638, 5.035], [3.934, 7.002, 7.065], [5.995, 8.464, 7.088], [6.051, 9.88, 4.998]]}}, "superlattice_before_relaxing": {"cell_A": [[7.992, 0.0, 0.0], [0.0, 11.302, 0.0], [0.0, 0.0, 32.128]], "symbols": ["Ga", "As", "Ga", "As", "Ga", "As", "Ga", "As", "Ga", "As", "Ga", "As", "Ga", "As", "Ga", "As", "Ga", "As", "Ga", "As", "Ga", "As", "Ga", "As", "Ga", "As", "Ga", "As", "Ga", "As", "Ga", "As", "Ga", "As", "Ga", "As", "Ga", "As", "Ga", "As", "Ga", "As", "Ga", "As", "Ga", "As", "Ga", "As", "Ga", "As", "Ga", "As", "Ga", "As", "Ga", "As", "Ga", "As", "Ga", "As", "Ga", "As", "Ga", "As", "Zn", "Se", "Zn", "Se", "Zn", "Se", "Zn", "Se", "Zn", "Se", "Zn", "Se", "Zn", "Se", "Zn", "Se", "Zn", "Se", "Zn", "Se", "Mg", "Se", "Zn", "Se", "Zn", "Se", "Zn", "Se", "Zn", "Se", "Mg", "Se", "Zn", "Se", "Zn", "Se", "Zn", "Se", "Zn", "Se", "Zn", "Se", "Zn", "Se", "Zn", "Se", "Zn", "Se", "Zn", "Se", "Zn", "Se", "Mg", "Se", "Zn", "Se", "Zn", "Se", "Zn", "Se", "Zn", "Se", "Mg", "Se"], "positions_A": [[0.0, 0.0, 0.999], [0.0, 1.413, 2.997], [1.998, 2.826, 2.997], [1.998, 4.238, 0.999], [0.0, 0.0, 4.995], [0.0, 1.413, 6.993], [1.998, 2.826, 6.993], [1.998, 4.238, 4.995], [0.0, 0.0, 8.991], [0.0, 1.413, 10.989], [1.998, 2.826, 10.989], [1.998, 4.238, 8.991], [0.0, 0.0, 12.987], [0.0, 1.413, 14.984], [1.998, 2.826, 14.984], [1.998, 4.238, 12.987], [0.0, 5.651, 0.999], [0.0, 7.064, 2.997], [1.998, 8.476, 2.997], [1.998, 9.889, 0.999], [0.0, 5.651, 4.995], [0.0, 7.064, 6.993], [1.998, 8.476, 6.993], [1.998, 9.889, 4.995], [0.0, 5.651, 8.991], [0.0, 7.064, 10.989], [1.998, 8.476, 10.989], [1.998, 9.889, 8.991], [0.0, 5.651, 12.987], [0.0, 7.064, 14.984], [1.998, 8.476, 14.984], [1.998, 9.889, 12.987], [3.996, 0.0, 0.999], [3.996, 1.413, 2.997], [5.994, 2.826, 2.997], [5.994, 4.238, 0.999], [3.996, 0.0, 4.995], [3.996, 1.413, 6.993], [5.994, 2.826, 6.993], [5.994, 4.238, 4.995], [3.996, 0.0, 8.991], [3.996, 1.413, 10.989], [5.994, 2.826, 10.989], [5.994, 4.238, 8.991], [3.996, 0.0, 12.987], [3.996, 1.413, 14.984], [5.994, 2.826, 14.984], [5.994, 4.238, 12.987], [3.996, 5.651, 0.999], [3.996, 7.064, 2.997], [5.994, 8.476, 2.997], [5.994, 9.889, 0.999], [3.996, 5.651, 4.995], [3.996, 7.064, 6.993], [5.994, 8.476, 6.993], [5.994, 9.889, 4.995], [3.996, 5.651, 8.991], [3.996, 7.064, 10.989], [5.994, 8.476, 10.989], [5.994, 9.889, 8.991], [3.996, 5.651, 12.987], [3.996, 7.064, 14.984], [5.994, 8.476, 14.984], [5.994, 9.889, 12.987], [0.016, 0.02, 17.003], [0.006, 1.421, 19.015], [1.979, 2.848, 19.003], [1.989, 4.229, 16.999], [0.021, 0.012, 21.022], [0.001, 1.406, 23.047], [1.982, 2.843, 23.056], [1.995, 4.216, 21.024], [0.015, 5.64, 16.999], [0.001, 7.038, 19.002], [1.986, 8.462, 19.001], [1.998, 9.881, 16.991], [0.013, 5.637, 21.018], [0.048, 6.991, 23.05], [1.98, 8.46, 23.054], [1.955, 9.832, 21.029], [3.977, 0.03, 16.998], [3.992, 1.488, 18.946], [6.013, 2.855, 19.001], [6.003, 4.252, 16.992], [3.995, 0.032, 21.005], [3.997, 1.465, 23.097], [6.011, 2.85, 23.056], [5.995, 4.237, 21.028], [3.98, 5.637, 17.003], [3.997, 7.055, 19.009], [6.008, 8.465, 19.004], [5.99, 9.942, 17.057], [3.98, 5.638, 21.018], [3.934, 7.002, 23.048], [5.995, 8.464, 23.072], [6.051, 9.88, 20.981], [0.016, 0.02, 25.076], [0.006, 1.421, 27.087], [1.979, 2.848, 27.076], [1.989, 4.229, 25.072], [0.021, 0.012, 29.094], [0.001, 1.406, 31.119], [1.982, 2.843, 31.128], [1.995, 4.216, 29.096], [0.015, 5.64, 25.072], [0.001, 7.038, 27.075], [1.986, 8.462, 27.074], [1.998, 9.881, 25.063], [0.013, 5.637, 29.091], [0.048, 6.991, 31.123], [1.98, 8.46, 31.127], [1.955, 9.832, 29.101], [3.977, 0.03, 25.07], [3.992, 1.488, 27.018], [6.013, 2.855, 27.073], [6.003, 4.252, 25.064], [3.995, 0.032, 29.077], [3.997, 1.465, 31.169], [6.011, 2.85, 31.129], [5.995, 4.237, 29.101], [3.98, 5.637, 25.075], [3.997, 7.055, 27.082], [6.008, 8.465, 27.076], [5.99, 9.942, 25.129], [3.98, 5.638, 29.091], [3.934, 7.002, 31.121], [5.995, 8.464, 31.144], [6.051, 9.88, 29.053]]}, "superlattice_after_relaxing": {"cell_A": [[7.992, 0.0, 0.0], [0.0, 11.302, 0.0], [0.0, 0.0, 32.128]], "symbols": ["Ga", "As", "Ga", "As", "Ga", "As", "Ga", "As", "Ga", "As", "Ga", "As", "Ga", "As", "Ga", "As", "Ga", "As", "Ga", "As", "Ga", "As", "Ga", "As", "Ga", "As", "Ga", "As", "Ga", "As", "Ga", "As", "Ga", "As", "Ga", "As", "Ga", "As", "Ga", "As", "Ga", "As", "Ga", "As", "Ga", "As", "Ga", "As", "Ga", "As", "Ga", "As", "Ga", "As", "Ga", "As", "Ga", "As", "Ga", "As", "Ga", "As", "Ga", "As", "Zn", "Se", "Zn", "Se", "Zn", "Se", "Zn", "Se", "Zn", "Se", "Zn", "Se", "Zn", "Se", "Zn", "Se", "Zn", "Se", "Zn", "Se", "Mg", "Se", "Zn", "Se", "Zn", "Se", "Zn", "Se", "Zn", "Se", "Mg", "Se", "Zn", "Se", "Zn", "Se", "Zn", "Se", "Zn", "Se", "Zn", "Se", "Zn", "Se", "Zn", "Se", "Zn", "Se", "Zn", "Se", "Zn", "Se", "Mg", "Se", "Zn", "Se", "Zn", "Se", "Zn", "Se", "Zn", "Se", "Mg", "Se"], "positions_A": [[-0.003, 0.018, 1.081], [0.002, 1.506, 3.012], [1.997, 2.913, 3.033], [1.991, 4.254, 1.008], [-0.002, 0.077, 5.002], [-0.0, 1.495, 6.999], [1.997, 2.91, 7.009], [1.996, 4.33, 5.019], [-0.0, 0.083, 8.999], [0.0, 1.494, 10.997], [1.997, 2.908, 11.004], [1.997, 4.321, 9.007], [0.0, 0.09, 13.001], [0.001, 1.446, 15.023], [1.999, 2.826, 14.922], [1.998, 4.326, 13.0], [0.007, 5.638, 1.096], [-0.004, 7.16, 3.002], [1.998, 8.568, 2.993], [1.997, 9.934, 0.974], [-0.003, 5.74, 5.0], [-0.001, 7.147, 7.002], [1.997, 8.558, 7.005], [1.998, 9.966, 5.005], [-0.0, 5.733, 8.998], [-0.0, 7.143, 10.994], [1.997, 8.557, 11.004], [1.998, 9.971, 9.005], [0.001, 5.742, 12.999], [0.001, 7.11, 15.011], [2.001, 8.487, 14.93], [1.999, 9.979, 13.0], [3.995, 0.024, 1.106], [3.991, 1.506, 3.033], [5.992, 2.913, 3.008], [5.997, 4.272, 0.987], [3.996, 0.077, 5.015], [3.995, 1.497, 7.005], [5.994, 2.909, 7.005], [5.993, 4.323, 5.008], [3.995, 0.083, 8.998], [3.996, 1.497, 10.989], [5.995, 2.909, 11.004], [5.994, 4.321, 9.005], [3.996, 0.091, 12.983], [3.997, 1.445, 15.0], [5.995, 2.827, 14.929], [5.995, 4.326, 13.003], [3.985, 5.633, 1.079], [3.997, 7.153, 2.993], [5.991, 8.582, 3.01], [5.989, 9.957, 1.009], [3.997, 5.739, 4.997], [3.996, 7.147, 7.001], [5.993, 8.558, 7.016], [5.992, 9.967, 5.023], [3.995, 5.733, 8.999], [3.996, 7.143, 10.998], [5.994, 8.557, 11.004], [5.993, 9.973, 9.01], [3.996, 5.741, 13.004], [3.998, 7.105, 15.021], [5.994, 8.486, 14.921], [5.994, 9.979, 12.995], [0.006, -0.003, 16.952], [0.006, 1.341, 19.013], [1.985, 2.764, 18.966], [1.998, 4.209, 16.983], [0.02, -0.06, 21.018], [0.001, 1.328, 23.044], [1.984, 2.763, 23.038], [1.999, 4.128, 20.999], [0.004, 5.654, 16.928], [0.003, 6.947, 19.011], [1.984, 8.368, 19.008], [2.001, 9.837, 17.021], [0.017, 5.549, 21.02], [0.044, 6.915, 23.043], [1.981, 8.38, 23.043], [1.953, 9.759, 21.022], [3.997, -0.004, 16.921], [3.997, 1.396, 18.932], [6.012, 2.768, 18.995], [6.001, 4.204, 16.997], [3.989, -0.046, 21.0], [3.997, 1.38, 23.091], [6.01, 2.769, 23.043], [5.994, 4.154, 21.018], [4.0, 5.657, 16.95], [3.998, 6.975, 19.026], [6.013, 8.369, 18.965], [5.997, 9.841, 16.995], [3.98, 5.556, 21.022], [3.941, 6.929, 23.044], [5.998, 8.397, 23.024], [6.047, 9.81, 20.932], [0.013, -0.06, 25.07], [0.006, 1.343, 27.077], [1.983, 2.764, 27.051], [1.991, 4.152, 25.053], [0.02, -0.07, 29.08], [-0.001, 1.359, 31.101], [1.977, 2.838, 31.187], [1.997, 4.121, 29.078], [0.013, 5.562, 25.064], [-0.001, 6.959, 27.07], [1.983, 8.386, 27.055], [1.998, 9.803, 25.05], [0.017, 5.538, 29.072], [0.062, 6.928, 31.109], [1.98, 8.466, 31.182], [1.951, 9.75, 29.083], [3.98, -0.051, 25.068], [3.992, 1.395, 27.028], [6.01, 2.772, 27.053], [6.001, 4.171, 25.05], [3.982, -0.05, 29.098], [3.996, 1.417, 31.183], [6.013, 2.845, 31.176], [5.993, 4.15, 29.08], [3.983, 5.562, 25.07], [3.995, 6.978, 27.075], [6.006, 8.388, 27.046], [5.99, 9.855, 25.093], [3.976, 5.541, 29.068], [3.926, 6.945, 31.096], [6.0, 8.408, 31.109], [6.043, 9.809, 29.018]]}, "run_times": ["r²SCAN+rVV10 relaxation of a strained layer in VASP, 2 runs (4 to 32 atoms): 31 to 2,265 s each on 16 vCPUs (AMD EPYC).", "r²SCAN and HSE06 levels of a strained layer in VASP, 2 runs (4 to 32 atoms): 118 to 2,399 s each on 16 vCPUs (AMD EPYC).", "r²SCAN levels of a strained layer, without and with spin–orbit coupling, in VASP, 2 runs (4 to 32 atoms): 30 to 944 s each on 16 vCPUs (AMD EPYC).", "r²SCAN relaxation of the superlattice in VASP (128 atoms): 2,683 s on 60 vCPUs (AMD EPYC)."]}